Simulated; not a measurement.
{"formula": "AgCrO4", "space_group": "C2/m", "property": "magnetic ground state among collinear orders", "method": {"name": "r²SCAN+rVV10", "program": "dft", "known_error": "On insulators without a U in our tests, it told rightly whether a magnet has a net moment or is an antiferromagnet in 124 of 135, missed measured ordered moments by 0.4 μB on average, and gave an order to 9 of 22 that really have none. Its competing phases and elements may have used any of our builds. Put on one zero, their energies agreed within 0.13 meV per atom in nine of ten, but about one magnetic run in fifty ended in another state."}, "notes": ["The moments are spins alone, and a site's is that within a sphere whose radius is about 0.4 of its atom's shortest bond.", "A label such as O3 counts that element's sites, in the structure's order.", "Without a U, the gap in r²SCAN+rVV10 of a compound with moments on an open d shell can be several times too narrow."], "caution": "Some of these results are doubtful; see the notes after them.", "values": {"magnetic_order": "antiferromagnetic", "kind_of_order_is_decided_in_this_method": true, "net_moment_μB_per_formula_unit": 0.0, "site_moments_μB": {"Ag": [0.41, -0.41], "O3": [0.04, -0.04]}, "list_of_orders": [{"order": "the ground state's order (spins opposed in all of the Ag–Ag pairs at 3.33 Å, none at 5.49 Å and half at 5.54 Å)", "energy_meV_per_magnetic_atom": -48}, {"order": "spins opposed in all of the Ag–Ag pairs at 3.33 Å, all at 5.49 Å and none at 5.54 Å", "energy_meV_per_magnetic_atom": -47}, {"order": "spins opposed in all of the Ag–Ag pairs at 3.33 Å, all at 5.49 Å and all at 5.54 Å", "energy_meV_per_magnetic_atom": -47}, {"order": "spins opposed in half of the Ag–Ag pairs at 3.33 Å, half at 5.49 Å and half at 5.54 Å", "energy_meV_per_magnetic_atom": -18.2}, {"order": "no moments", "energy_meV_per_magnetic_atom": 0}]}, "structure": {"cell": {"a": 10.656, "b": 6.641, "c": 5.129, "beta": 115.52}, "sites": [["Ag", "4g", 0, 0.2491, 0], ["Cr", "4i", 0.1963, 0, 0.6214], ["O", "4i", 0.1224, 0, 0.2504], ["O", "4i", 0.3751, 0, 0.7704], ["O", "8j", 0.1451, 0.197, 0.7235]], "relaxed_in": "r²SCAN+rVV10", "starting_structure": "a calculated one from the Alexandria database"}, "ground_state": {"method": "r²SCAN+rVV10", "program": "dft", "energy_above_hull_meV_per_atom": 75}, "notes_on_the_results": {"notes": ["By their coarse meshes of k-points, the list's energies can be several meV off.", "The crystal's relaxation began in space group C2/c with 12 atoms in the primitive cell, and didn't keep that symmetry.", "Another structure of this formula, one from the Materials Project in space group Cmcm, lies 16 meV per atom below the crystal.", "Spins are opposed in all of the Ag–Ag pairs at 3.31 Å and in all at 3.33 Å. The spins form alternating (010) layers, 3.3 Å apart.", "This is the lowest state found from 25 collinear starts. The list's distances and energies, per Ag, are from rougher runs with fewer k-points, on the structure to which parallel spins first relaxed. With the two compared states relaxed and with the full k-points, this state lies 48 meV per Ag below the state without moments. In the list, the state at 0 is a metal.", "The state without moments gains 132 meV per Ag by a distortion that changes the crystal's symmetry, to which an opposed order led, and the comparison allows for that."]}}